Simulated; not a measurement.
{"formula": "SiO2", "space_group": "P4_32_12", "property": "core-level binding energy in X-ray photoemission", "of": {"line": "Si 2p3/2"}, "method": {"name": "HSE06 without the valence electrons' spin–orbit coupling, with a core electron taken out of one atom in a supercell of 72 atoms, and the valence electrons relaxed (ΔSCF)", "program": "dft", "known_error": "In our tests without moments, this calculation in HSE06 missed 25 measured lines of B to Ti by 0.45 eV on average, mostly on the low side."}, "notes": ["The hole leaves the supercell charged. The DFT code adds 0.92 eV for its periodic images, with the electrons' permittivity of 2.3 that it gives in r²SCAN.", "Counted from the valence band's top, an energy tells as much of that top as of the atom's charge, and a spectrum that is counted from the Fermi level would lie higher.", "The sites of Si are numbered as the structure lists them, and a value without a site is the mean over its atoms.", "The energies are the calculation's own, with no measured line to set their scale. In the supercell, the DFT code's search for a lower state of the electrons was off. Satellites, vibrations and surfaces are left out.", "The remaining notes are on the crystal's structure and ground state.", "A real form can lie above another if it is made at high pressure or temperature. DFT can also misrank two forms, as r²SCAN puts rutile above anatase, and hcp Co above bcc.", "The gap in r²SCAN is typically 20 to 30% too narrow, by our tests."], "caution": "The crystal's structure or ground state is in some doubt; see the notes after the results.", "structure": {"cell": {"a": 7.528, "c": 8.642}, "sites": [["Si", "4a", 0.085, 0.085, 0], ["Si", "8b", 0.1194, 0.675, 0.9991], ["O", "8b", 0.0577, 0.3752, 0.4042], ["O", "8b", 0.1191, 0.8835, 0.4522], ["O", "8b", 0.136, 0.2058, 0.147]], "relaxed_in": "r²SCAN", "starting_structure": "a measured one from the Crystallography Open Database"}, "values": {"binding_energy_from_the_valence_band_top_eV": 98.93, "binding_energy_from_the_valence_band_top_by_site_eV": {"Si1": 98.92, "Si2": 98.93}, "counted_from": "the valence band's top"}, "ground_state": {"method": "r²SCAN", "program": "dft", "energy_above_hull_meV_per_atom": 11, "magnetic_order": "none"}, "notes_on_the_results": {"notes": ["The same calculation in plain r²SCAN gives a mean of 101.52 eV. Part of that difference is the core's own, and alike in all of the element's crystals.", "The remaining notes are on the crystal's structure and ground state.", "The crystal lies 11 meV per atom above another structure of this formula, a measured one (COD 9005017) in space group P3_221."]}, "run_times": {"this_property": ["HSE06 single point (36 atoms, 18 k-points): 33 s on 16 vCPUs (AMD EPYC).", "r²SCAN DFPT permittivity and Born charges with their ground state (36 atoms, 3×3×3 k-mesh, 3×3×3 k-mesh for the density and further k-points of its own for the field's response): 17 s on 16 vCPUs (AMD EPYC).", "pydefect, image-charge correction: 2 s on 4 vCPUs (Intel Xeon).", "HSE06 ΔSCF core-level binding energy from a ground state and a spin-polarised core-hole run, 2 runs (72 atoms, 9 k-points): 9.9 to 17 min each on 32 vCPUs (AMD EPYC).", "r²SCAN single point (36 atoms, 18 k-points): 11 s on 4 vCPUs (AMD EPYC).", "r²SCAN ΔSCF core-level binding energy from a ground state and a spin-polarised core-hole run, 2 runs (72 atoms, 9 k-points): 58 to 78 s each on 16 vCPUs (AMD EPYC).", "Together these used 15 vCPU-hours."]}}